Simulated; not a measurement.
{"formula": "CeNiC2", "space_group": "Amm2", "property": "relaxed structure and ground state", "method": {"name": "PBE+D3", "program": "dft", "in_general": "The crystal is relaxed with density functional theory in a plane-wave PAW code, using PBE+D3, with spin. That is PBE, a GGA functional, with the D3(BJ) correction for dispersion forces. DFT starts from a learned potential's guess (PET-MAD or PET-OMat) where that lies near the starting structure, and from the starting structure too where the guess goes far. A few collinear magnetic orders are tried wherever a moment survives, and the relaxation keeps the starting symmetry unless such an order lowers it. All this is at 0 K, for perfectly ordered crystals, without zero-point energy, spin–orbit coupling or a Hubbard U."}, "notes": ["Ce's 4f electrons are in the valence. Functionals often place such levels poorly, and we haven't tested PBE+D3 on them."], "values": {"volume_Å3_per_atom": 12.7, "density_g_per_cm3": 7.28, "formation_energy_eV_per_atom": -0.222, "band_gap_eV": 0.0, "magnetic_order": "antiferromagnetic", "net_spin_moment_μB_per_formula_unit": 0.0, "largest_atomic_spin_moment_μB": 0.3}, "structure": {"cell": {"a": 3.779, "b": 4.512, "c": 5.958}, "sites": [["Ce", "2a", 0, 0, 0], ["Ni", "2b", 0.5, 0, 0.3966], ["C", "4e", 0.5, 0.1542, 0.7069]], "relaxed_in": "PBE+D3", "starting_structure": "a calculated one from the Materials Project", "before_relaxation": {"space_group": "Amm2", "cell": {"a": 3.863, "b": 4.509, "c": 6.059}, "sites": [["Ce", "2a", 0, 0, 0], ["Ni", "2b", 0.5, 0, 0.3945], ["C", "4e", 0.5, 0.1526, 0.7037]]}}, "notes_on_the_results": {"notes": ["Relaxed CeNiC₂: space group Amm2, 4 atoms in the primitive cell, 12.70 Å³ per atom, 7.28 g/cm³", "Neighbours: Ce has 8 C (4 at 2.67 and 4 at 2.74 Å) and 6 Ni (4 at 3.01 and 2 at 3.03 Å). Ni has 4 C (2 at 1.93 and 2 at 1.98 Å) and 6 Ce (4 at 3.01 and 2 at 3.03 Å). C has 1 C at 1.39 Å, 2 Ni at 1.93 and 1.98 Å and 4 Ce (2 at 2.67 and 2 at 2.74 Å). The shortest Ce–Ce distance is 3.74 Å and Ni–Ni 3.74 Å.", "Formation energy: −0.222 eV per atom, from fcc Ce (space group Fm-3m), ferromagnetic fcc Ni (space group Fm-3m) and graphite (space group P6_3/mmc).", "Magnetism: undecided, since the lowest states are too close to rank with confidence. The results here are for one of them, which is antiferromagnetic, with no net moment. Spins are parallel out to 3.74 Å, and opposed in all of the Ce–Ce pairs at 3.78 Å and in none at 4.51 Å. The spins form alternating (100) layers, 3.8 Å apart. The moments within atomic spheres, whose radii are about 0.4 of each atom's shortest bond and so grow with it, are Ce ±0.30 μB. DFT often gives a metal weak moments that the real one lacks, so these may not be real.", "This is the lowest state found from seven collinear starts. On the structure relaxed from parallel spins, rougher runs with fewer k-points give the states these energies in meV per Ce, by the share of Ce–Ce pairs that are opposed: this order (none at 3.74 Å and all at 3.78 Å), −1.8; half at 3.74 Å and all at 3.78 Å, −0.7; no moments, −0.6; all at 3.74 Å and all at 3.78 Å, −0.4; parallel, 0. With the full k-points, and relaxed only where that promised a gain, this state lies 1.7 meV per Ce below parallel spins. Relaxing this order promised next to no gain, so its structure is the one to which the parallel start relaxed. The list leaves out further states, from −0.4 up.", "Band gap (PBE+D3): none, so it is a metal. The density of states at the Fermi level, averaged over about 0.1 eV, is 1.39 per eV per atom."]}, "run_times": {"this_calculation": ["PBE+D3 single point, 11 runs: from 2 s (4 atoms, 576 k-points, light settings) to 2.5 min (8 atoms, 300 k-points, spin-polarised, light settings) on 4 vCPUs, summing to 6.4 min.", "PBE+D3 single point, 2 runs (8 atoms, spin-polarised): 68 s (300 k-points, light settings) and 2.1 min (2,268 k-points) on 16 vCPUs (Intel Xeon).", "PBE+D3 relaxation, 2 runs (4 atoms, 672 k-points, spin-polarised, 6 steps): 55 to 78 s each on 4 vCPUs (AMD EPYC).", "PBE+D3 relaxation, 3 runs (4 atoms): from 43 s (4,536 k-points, 8 steps) to 3.0 min (4,050 k-points, spin-polarised, 7 steps) on 16 vCPUs, summing to 5.8 min.", "PBE+D3 single point with band energies (8 atoms, 2,268 k-points, bands at 380 k-points, spin-polarised): 2.0 min on 16 vCPUs (Intel Xeon).", "s-dftd3, D3 dispersion energies at several volumes (4 atoms): 1 s on 4 vCPUs (AMD EPYC).", "Together these used 3.5 vCPU-hours."]}}